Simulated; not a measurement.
{"formula": "Ca2ZrF8", "space_group": "I-42m", "property": "refractive index and optical absorption", "method": {"name": "r²SCAN by independent particles, moved to HSE06's gap, without excitons, local fields, phonons or spin–orbit coupling", "program": "dft", "known_error": "In our tests on 54 crystals with direct gaps over 1.2 eV, it missed the refractive index measured below the gap by 3% on average, while Abbe numbers were about a quarter too high, and absorption near the edge was often only half the measured."}, "notes": ["The onsets rest on HSE06's gap, which is too narrow in such halides, and leave out excitons, which lower a real edge and so take back part of that error. In our tests on five, that gap lay from 1.5 eV under the measured edge of absorption to 0.3 above it.", "Coordinates of k are in the reciprocal axes of the conventional cell.", "The remaining notes are on the crystal's structure and ground state.", "The gap of a halide in r²SCAN is typically 25 to 35% too narrow, by our tests."], "structure": {"cell": {"a": 5.2, "c": 11.217}, "sites": [["Ca", "4e", 0, 0, 0.3274], ["Zr", "2a", 0, 0, 0], ["F", "8i", 0.1792, 0.1792, 0.1633], ["F", "8i", 0.2393, 0.2393, 0.4442]], "relaxed_in": "r²SCAN", "starting_structure": "a calculated one, made by putting other elements into a structure from the Materials Project or the Crystallography Open Database and relaxing it with the learned potential PET-OMat"}, "values": {"refractive_index_at_long_wavelengths": 1.49, "electronic_permittivity": 2.22, "refractive_index_at_589_nm": 1.5, "birefringence_at_long_wavelengths": 0.003, "birefringence_at_589_nm": 0.003, "abbe_number": 89, "onset_of_direct_absorption_at_1_per_μm_eV": 9.0, "onset_above_band_gap_eV": 0.1, "onset_of_direct_absorption_at_10_per_μm_eV": 9.36, "direct_absorption_at_589_nm_per_μm": 0, "efficiency_of_an_ideal_solar_cell_0.5_μm_thick_by_direct_absorption_percent": 0.0}, "ground_state": {"method": "r²SCAN", "program": "dft", "energy_above_hull_meV_per_atom": 35, "magnetic_order": "none"}, "notes_on_the_results": {"notes": ["Every transition is moved up by 1.59 eV, which makes the least direct gap 8.90 eV, as in HSE06. That is also its band gap.", "The transition across r²SCAN's least direct gap, at the zone-boundary point k = (0, 0, 1), is forbidden or nearly so: its Kane energy 2|p|²/m is under 0.01 eV. The first transition at that point whose mean Kane energy is 1 eV or more lies 1.33 eV higher.", "Some polarisation reaches 1 per μm at 8.99 eV, and at 9.12 eV all of them do, a spread of 0.13 eV. By axis, it is first reached at 8.99 eV across c and 9.12 eV along c.", "Up to 16 eV, the mean ε₂, smoothed, has peaks of 3.7 at 11.6 eV, 2.4 at 12.8 eV and 3.2 at 13.8 eV."]}, "run_times": {"this_property": ["HSE06 single point with band energies (11 atoms, 32 k-points, bands at 3 k-points): 17 s on 16 vCPUs (AMD EPYC).", "r²SCAN single point with independent-particle optics, 2 runs (11 atoms, 147 k-points): 15 s (1 k-point for the optics, 40 empty bands) and 1.9 min (53 empty bands) on 4 vCPUs (AMD EPYC).", "Together these used 13 vCPU-minutes."]}}